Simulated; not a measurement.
{"formula": "Eu3O4Br", "space_group": "Cmcm", "property": "effective masses", "method": {"name": "r²SCAN without spin–orbit coupling or phonons, as the bare bands' conductivity masses, averaged over each edge's carriers at 300 K", "program": "The DFT code and BoltzTraP2 26.3.1", "known_error": "Our tests don't cover masses that fail their checks, or that are from a gap under 0.1 eV."}, "notes": ["Carrier masses, by BoltzTraP2 on the DFT code's bands in r²SCAN without spin–orbit coupling, whose gap is 0.06 eV. They are averaged over the carriers in all of a band edge's valleys at 300 K, with one relaxation time. The figures in these notes are only a guide, and aren't given as values.", "Values are capped at 50 mₑ. A heavier mass is only rough, and the interpolation's noise can make it far too light.", "The remaining notes are on the crystal's structure and ground state.", "r²SCAN puts Eu's filled 4f levels too high, which narrows the gap of a compound of divalent Eu or closes it, and its volume can be 5% too small. It also binds trivalent Eu too weakly, by about 0.6 eV for each Eu atom beyond its usual error, in our test against measurement.", "Beside the open 4f shell of trivalent Ce, Eu or Yb, the gap in r²SCAN usually opens at the 4f levels, and was 4 to 8 times too narrow in our tests on five oxides.", "r²SCAN can choose the wrong magnetic order, or give one to a crystal that really has none."], "caution": "Some of these results are doubtful; see the notes after them.", "structure": {"cell": {"a": 4.125, "b": 12.085, "c": 11.771}, "sites": [["Eu", "4c", 0, 0.3774, 0.25], ["Eu", "8f", 0, 0.322, 0.6001], ["O", "4c", 0, 0.5646, 0.25], ["O", "4c", 0, 0.8017, 0.25], ["O", "8f", 0, 0.2674, 0.0886], ["Br", "4a", 0, 0, 0]], "relaxed_in": "r²SCAN", "starting_structure": "a calculated one from the Materials Project"}, "values": {"electron_mass_mₑ": null, "hole_mass_mₑ": null}, "ground_state": {"method": "r²SCAN", "program": "dft", "energy_above_hull_meV_per_atom": 8, "magnetic_order": "ferromagnetic", "kind_of_order_is_decided_in_this_method": false}, "notes_on_the_results": {"notes": ["Electrons, whose edge lies at Γ: 1.84 mₑ along a, 17.5 along c and 100 along b, with a harmonic mean of 4.92. Their density-of-states mass, that of one band with both spins which would hold as many carriers as all their valleys do, is 4.15 mₑ. At the edge's own wavevector, the next band of its spin lies 0.10 eV higher. Among the states within 0.1 eV of the edge, that vertical distance falls to zero. The other spin's edge lies about 3.76 eV higher.", "Holes, whose edge lies at Γ: 1.48 mₑ along a, 3.47 along c and 8.36 along b, with a harmonic mean of 2.76. Their density-of-states mass, that of one band with both spins which would hold as many carriers as all their valleys do, is 1.84 mₑ. At the edge's own wavevector, the next band of its spin lies 0.11 eV lower. Among the states within 0.1 eV of the edge, that vertical distance falls to zero. The other spin's edge lies about 0.99 eV lower.", "With a gap under 0.1 eV the masses are unsure, since a slight error in the levels could close it, or change a light mass greatly.", "The remaining notes are on the crystal's structure and ground state.", "Its Eu has a moment of about 6 μB, which marks it as trivalent, or nearly so. The real trivalent ion has no moment in its ground state, since its orbital moment, which is left out here, cancels its spin. r²SCAN also puts its one empty majority-spin 4f level at or just above the Fermi level, which closes any real gap or makes it far too narrow.", "The magnetic order is undecided, since the lowest states are too close to rank with confidence."]}, "run_times": {"this_property": ["r²SCAN single point with band energies, 7 runs (16 atoms, 288 k-points, spin-polarised): from 32 s (bands at 40 k-points) to 41 s (bands at 160 k-points) on 16 vCPUs (AMD EPYC), summing to 4.2 min.", "BoltzTraP2, band interpolation and Boltzmann transport (16 atoms, 13 bands, 272 irreducible k-points): 7 s on 4 vCPUs (AMD EPYC).", "Together these used 68 vCPU-minutes."]}}